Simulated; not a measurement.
{"formula": "La10Si8O3", "space_group": "P6/mmm", "property": "surface energy and work function", "of": {"face": "(1 1 -2 0)", "terminations": ["2 La, with La2O2 at 0.71 Å beneath it as cut", "Si, with 2 Si at 1.19 Å beneath it as cut"]}, "method": {"name": "r²SCAN on a slab", "program": "dft", "known_error": "In our r²SCAN tests, work functions were 0.2 eV too low on average and up to 0.7 (37 faces of 16 crystals), and five elements' mean surface energies within 21% of measurement; compounds' are untested."}, "notes": ["The surface stress is rough: in our test on one face of a metal, it went from 0.8 to 1.9 N/m with the mesh and the thickness.", "The cut isn't flat, but goes round some atoms.", "The cut breaks 20.2 La–Si (3.10 to 3.32 Å), 13.5 La–La (3.69 to 3.99 Å) and 4.5 La–O (2.85 Å) bonds per nm², for the two new faces together.", "The slab's two sides differ, so its energy and stress are their means, and any pair of numbers is in the order of the terminations.", "The slab is bare and stoichiometric. A learned potential (PET-OMat) chose its cut and starting positions, from which r²SCAN relaxed it, with its middle held. A reconstruction may have been missed, and no other thickness was tried."], "structure": {"cell": {"a": 10.981, "c": 4.679}, "sites": [["La", "1a", 0, 0, 0], ["La", "3g", 0.5, 0, 0.5], ["La", "6l", 0.2097, 0.4194, 0], ["Si", "2d", "1/3", "2/3", 0.5], ["Si", "6k", 0.2173, 0, 0.5], ["O", "3f", 0.5, 0, 0]], "relaxed_in": "r²SCAN", "starting_structure": "a measured one from the Crystallography Open Database", "slab": {"atoms": 42, "thickness_A": 11.0, "surface_cell": {"a": 4.68, "b": 19.02, "gamma": 90.0}}}, "values": {"mean_surface_energy_J_per_m2": 1.17, "work_function_eV": [2.84, 3.93], "mean_tensile_surface_stress_averaged_over_directions_N_per_m": 1.5, "outer_atoms_move_out_from_slab_middle_A": [{"La": -0.24}, {"Si": -0.13}]}, "ground_state": {"method": "r²SCAN", "program": "dft", "energy_above_hull_meV_per_atom": 8, "magnetic_order": "none"}, "notes_on_the_results": {"notes": ["Another cut of this face gives 1.01 J/m², as the mean of its two sides."]}, "run_times": {"this_property": ["The learned potential PET-OMat, first guess at the structure, which DFT may not use (21 atoms): 11 s on 4 vCPUs (AMD EPYC).", "The learned potential PET-OMat, screening and relaxations of candidate slabs, 3 runs (at most 112 atoms): from 60 s (1 face) to 2.8 min (8 faces) on 16 vCPUs (Intel Xeon), summing to 5.8 min.", "r²SCAN relaxation in a fixed cell, 4 runs (cell with vacuum): from 9.6 min (42 atoms, 16 k-points, 7 steps) to 58 min (84 atoms, 8 k-points, 8 steps) on 16 vCPUs (AMD EPYC), summing to 1.7 h.", "r²SCAN single point, 8 runs: from 18 s (21 atoms, 350 k-points) to 9.8 min (84 atoms, 18 k-points, cell with vacuum) on 16 vCPUs (AMD EPYC), summing to 22 min.", "Together these used 35 vCPU-hours.", "These runs were for 4 cuts of its faces together."]}}